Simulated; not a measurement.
{"formula": "ZrTaO4", "space_group": "I4_1md", "property": "relaxed structure and formation energy", "method": {"name": "r²SCAN", "program": "dft", "known_error": "On oxides and halides in our tests, it missed measured formation enthalpies by 0.07 eV per atom and volumes by 1% on average. Its competing phases and elements may have used any of our builds. Put on one zero, their energies agreed within 0.13 meV per atom in nine of ten, but about one magnetic run in fifty ended in another state."}, "notes": ["A learned potential took the relaxation's first steps, and DFT finished it. No distortion of lower symmetry was looked for, except any that an order of spins or orbitals brings, so the crystal may be unstable against one.", "The values with spin–orbit coupling rest on a further run, with no atom moved and the spins started along c. All the others leave it out.", "The hull is built from a list of measured and predicted phases of these elements, in the same method. Most of those were relaxed by a learned potential and then loosely by DFT, which in a few left the potential's cell as it was.", "In our tests the cohesive energies of 22 transition metals missed by 0.4 eV per atom on average, and a compound carries its elements' errors in proportion.", "A label such as O1 counts that element's sites, in the structure's order.", "The formation energy is relative to ω-Zr (lower in r²SCAN than its usual form), bcc Ta and O₂ molecules.", "Our list of phases has no other structure of this formula, so none was compared.", "Its gap is called direct or indirect in the zone of the magnetic cell, which is twice as large as the crystal's primitive cell and folds its bands.", "Its two gaps alone don't show whether spin–orbit coupling has inverted the bands.", "r²SCAN can choose the wrong magnetic order, or give one to a crystal that really has none."], "caution": "Some of these results are doubtful; see the notes after them.", "values": {"formation_energy_eV_per_atom": -3.202, "energy_above_hull_meV_per_atom": 114, "cohesive_energy_eV_per_atom": 7.37, "band_gap_eV": 0.14, "gap_is_direct": false, "least_direct_gap_eV": 0.19, "density_g_per_cm3": 7.55, "volume_Å3_per_atom": 12.33, "magnetic_order": "antiferromagnetic", "kind_of_order_is_decided_in_this_method": true, "net_moment_μB_per_formula_unit": 0.0, "formation_energy_with_spin_orbit_eV_per_atom": -3.201, "band_gap_with_spin_orbit_eV": 0.05, "dimensions_of_bonding": 3, "is_polar": true, "nearest_neighbours_Å": {"Ta–O": 2.01, "Zr–O": 2.08}, "neighbours": {"Zr": "6 O (2 at 2.08, 2 at 2.11 and 2 at 2.20 Å) [ZrO₆ octahedron, angles 80 to 99°]", "Ta": "6 O (2 at 2.01, 2 at 2.03 and 2 at 2.05 Å) [TaO₆ octahedron, angles 83 to 94°]", "O1": "2 Ta at 2.01 and 2.03 Å and 1 Zr at 2.20 Å", "O2": "1 Ta at 2.05 Å and 2 Zr at 2.08 and 2.11 Å"}, "shortest_distances_of_other_pairs_Å": {"Zr–Ta": 3.11, "Zr–Zr": 3.78, "Ta–Ta": 3.78}, "lowest_mixture_of_other_formulas": [{"formula": "ZrO2", "space_group": "P2_1/c", "share_of_atoms": 0.5, "formation_energy_eV_per_atom": -3.742, "structure_is_from": "the Materials Project"}, {"formula": "Ta2O5", "space_group": "C2/c", "share_of_atoms": 0.35, "formation_energy_eV_per_atom": -3.09, "structure_is_by_analogy": true}, {"formula": "Ta4O5", "space_group": "P4_2/nmc", "share_of_atoms": 0.15, "formation_energy_eV_per_atom": -2.428, "structure_is_by_analogy": true}], "energy_above_that_mixture_meV_per_atom": 114}, "structure": {"cell": {"a": 6.875, "c": 6.262}, "sites": [["Zr", "4a", 0, 0, 0], ["Ta", "4a", 0, 0, 0.4962], ["O", "8b", 0, 0.292, 0.5167], ["O", "8b", 0, 0.3025, 0.991]], "relaxed_in": "r²SCAN", "before_relaxation": {"source": "a calculated one from the Alexandria database", "space_group": "I4_1md", "cell": {"a": 6.955, "c": 6.301}, "sites": [["Zr", "4a", 0, 0, 0], ["Ta", "4a", 0, 0, 0.4994], ["O", "8b", 0, 0.2944, 0.5176], ["O", "8b", 0, 0.3022, 0.9866]]}}, "notes_on_the_results": {"notes": ["Through its 6 O, Zr shares edges with 2 Ta, and corners with 4 Zr (Zr–O–Zr 128°) and 4 Ta. Through its 6 O, Ta shares edges with 2 Zr, and corners with 4 Zr and 4 Ta (Ta–O–Ta 139°).", "The relaxed crystal is itself among the listed phases, one built by analogy with a form of TiTaO₄.", "In its magnetic order, a distortion strains the crystal by up to 0.3% and shifts atoms by up to 0.07 Å, which is averaged out in the structure that is given. Before that averaging, half of Ta has 6 O (1 at 2.00, 3 at 2.03 and 2 at 2.05 Å) and half has 6 O at 2.01 to 2.05 Å.", "In r²SCAN, a gap as narrow as this crystal's is often half the real one, or less."]}, "run_times": {"relaxation_and_ground_state": ["The learned potential PET-MAD, first guess at the structure, which DFT may not use (12 atoms): 13 s on 4 vCPUs (AMD EPYC).", "r²SCAN single point, 8 runs (12 atoms): from 14 s (144 k-points, spin-polarised, light settings) to 35 s (6×6×6 k-mesh, spin-polarised, light settings) on 4 vCPUs (AMD EPYC), summing to 2.6 min.", "r²SCAN single point, 7 runs (spin-polarised): from 12 s (24 atoms, 72 k-points, light settings) to 64 s (48 atoms, 64 k-points, light settings) on 16 vCPUs (AMD EPYC), summing to 3.4 min.", "r²SCAN relaxation, 3 runs: from 13 s (12 atoms, 256 k-points, spin-polarised, 6 steps) to 1.7 min (24 atoms, 128 k-points, spin-polarised, 13 steps) on 16 vCPUs (AMD EPYC), summing to 2.1 min.", "r²SCAN single point, 2 runs (12 atoms, 5×5×5 k-mesh, spin-polarised, light settings): 58 to 92 s each on 4 vCPUs (AMD EPYC).", "r²SCAN single point with band energies, 4 runs (24 atoms, spin-polarised): from 13 s (48 k-points, bands at 14 k-points) to 73 s (288 k-points, bands at 135 k-points) on 16 vCPUs (AMD EPYC), summing to 3.0 min.", "r²SCAN+SOC single point with band energies, 2 runs (24 atoms, 48 k-points): 2.9 min (bands at 14 k-points) and 15 min (with a search for the band edges over many further k-points) on 16 vCPUs (AMD EPYC).", "Together these used 7.4 vCPU-hours."]}}